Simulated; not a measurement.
{"formula": "Na2TiGeO5", "space_group": "P4/nmm", "property": "surface energy and band edges", "of": {"face": "(0 0 1)", "termination": "half a plane of Na, with O at 1.24 Å beneath it as cut"}, "method": {"name": "r²SCAN on a slab, with HSE06 for the band edges that are marked so", "program": "dft", "known_error": "In our tests on ten faces, ionisation energies were on average 0.4 eV off in HSE06 and 0.8 in r²SCAN, and up to 1.1 and 1.7 too low (MgO), and seven faces' affinities 0.3 and 0.4 eV off on average, and up to 0.9 and 1.2; the surface energy is untested."}, "notes": ["The band edges are the crystal's own, and leave out the face's states in the gap.", "The cut leaves half of one plane on each side, and a face that ends in a whole plane can have very different values.", "The cut breaks 27.2 Na–O (2.29 to 2.65 Å) bonds per nm², for the two new faces together.", "The slab is bare and stoichiometric. A learned potential (PET-OMat) chose its cut and starting positions, from which r²SCAN relaxed it, with its middle held. A reconstruction may have been missed.", "The remaining notes are on the crystal's structure and ground state.", "In a wide-gap oxide of Ti, V, Nb, Ta, Mo or W, the gap in r²SCAN is typically 0 to 15% below the measured edge of absorption, by our tests."], "structure": {"origin_choice": 2, "cell": {"a": 6.643, "c": 5.139}, "sites": [["Na", "4d", 0, 0, 0], ["Ti", "2c", 0.25, 0.25, 0.4272], ["Ge", "2b", 0.75, 0.25, 0.5], ["O", "2c", 0.25, 0.25, 0.7591], ["O", "8i", 0.25, 0.534, 0.3047]], "relaxed_in": "r²SCAN", "starting_structure": "a measured one from the Crystallography Open Database", "slab": {"atoms": 54, "thickness_A": 15.4, "surface_cell": {"a": 6.64, "b": 6.64, "gamma": 90.0}}}, "values": {"surface_energy_J_per_m2": 0.71, "ionisation_energy_eV": 3.61, "electron_affinity_eV": -0.25, "ionisation_energy_hse06_eV": 4.45, "electron_affinity_hse06_eV": -0.88, "filled_surface_states_above_valence_top_eV": 0.14, "tensile_surface_stress_averaged_over_directions_N_per_m": -0.1, "outer_atoms_move_out_from_slab_middle_A": {"Na": -0.43}}, "ground_state": {"method": "r²SCAN", "program": "dft", "energy_above_hull_meV_per_atom": 0, "magnetic_order": "none"}, "run_times": {"this_property": ["The learned potential PET-OMat, first guess at the structure, which DFT may not use (18 atoms): 16 s on 4 vCPUs (AMD EPYC).", "The learned potential PET-OMat, screening and relaxations of candidate slabs, 3 runs (at most 128 atoms): from 73 s (1 face) to 6.5 min (12 faces) on 16 vCPUs (Intel Xeon), summing to 9.3 min.", "r²SCAN relaxation in a fixed cell, 6 runs (cell with vacuum): from 12 s (36 atoms, 9 k-points, 5 steps) to 38 s (90 atoms, 6 k-points, 5 steps) on 16 vCPUs (AMD EPYC), summing to 2.4 min.", "r²SCAN single point, 5 runs (cell with vacuum): from 14 s (36 atoms, 16 k-points) to 50 s (90 atoms, 12 k-points) on 16 vCPUs (AMD EPYC), summing to 2.2 min.", "r²SCAN single point, 7 runs: from 9 s (18 atoms, 80 k-points) to 35 s (36 atoms, 16 k-points, cell with vacuum) on 4 vCPUs (AMD EPYC), summing to 2.1 min.", "r²SCAN single point with band energies, 3 runs (cell with vacuum): from 33 s (54 atoms, 16 k-points, bands at 10 k-points) to 1.9 min (90 atoms, 12 k-points, bands at 16 k-points) on 16 vCPUs (AMD EPYC), summing to 3.4 min.", "r²SCAN single point with band energies, 2 runs (18 atoms, 36 k-points, bands at 1 k-point): 8 s each on 4 vCPUs (AMD EPYC).", "HSE06 single point with band energies (18 atoms, 36 k-points, bands at 1 k-point): 11 s on 16 vCPUs (AMD EPYC).", "HSE06 single point, 3 runs (cell with vacuum): from 31 s (36 atoms, 4 k-points) to 55 s (54 atoms, 4 k-points) on 16 vCPUs (AMD EPYC), summing to 2.3 min.", "Together these used 5.4 vCPU-hours.", "These runs were for 3 cuts of its faces together."]}}